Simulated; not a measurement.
{"formula": "Li3Nd2HoS6", "space_group": "C2/m", "property": "relaxed structure and formation energy", "method": {"name": "r²SCAN", "program": "our DFT code", "known_error": "On compounds of trivalent lanthanides with 4f in the core in our tests, it missed measured volumes by 1.5% and five formation enthalpies by 0.1 eV per atom on average. Its competing phases and elements may have used any of our builds. Put on one zero, their energies agreed within 0.13 meV per atom in nine of ten, but about one magnetic run in fifty ended in another state."}, "notes": ["A learned potential took the relaxation's first steps, and DFT finished it. No distortion of lower symmetry was looked for, except any that an order of spins or orbitals brings, so the crystal may be unstable against one.", "The hull is built from a list of measured and predicted phases of these elements, in the same method. Most of those were relaxed by a learned potential and then loosely by DFT, which in a few left the potential's cell as it was.", "A label such as Li1 counts that element's sites, in the structure's order.", "The formation energy is relative to bcc Li, double hcp Nd, hcp Ho (taken without spin, though weak 5d moments would lower that metal by about 20 meV per atom in r²SCAN with 4f frozen) and orthorhombic S₈.", "Our list of phases has no other structure of this formula, so none was compared.", "Nd and Ho are calculated as trivalent, with their 4f electrons held in the core, so those moments and levels are left out. Their PAW files are pslibrary's, regenerated with an added f projector that was set by agreement with VASP.", "Holding 4f in the core leaves false steps in formation energy from one lanthanide to the next. The energy above the hull mostly cancels these steps. A frozen 4f shell overstates the lanthanides' contraction. In our r²SCAN tests against measured cells, insulators' volumes were typically 2% too large with Pr or Nd and 1 to 2% too small with Dy to Tm, against 0.5% too large with Y, La or Lu.", "The gap in r²SCAN is usually too narrow, but the 4f levels that are left out, above all Pr's and Tb's, can really lie inside a wide gap, and make the real one narrower still."], "values": {"formation_energy_eV_per_atom": -2.068, "energy_above_hull_meV_per_atom": 22, "band_gap_eV": 2.2, "gap_is_direct": false, "least_direct_gap_eV": 2.64, "density_g_per_cm3": 4.28, "volume_Å3_per_atom": 21.55, "magnetic_order_without_4f_moments": "none", "dimensions_of_bonding": 3, "is_polar": false, "nearest_neighbours_Å": {"Li–S": 2.67, "Ho–S": 2.73, "Nd–S": 2.83}, "neighbours": {"Li1": "6 S (4 at 2.75 and 2 at 2.82 Å) [LiS₆ octahedron, angles 86 to 94°]", "Li2": "6 S (2 at 2.67, 2 at 2.72 and 2 at 2.94 Å) [LiS₆ octahedron, uneven bonds, angles 83 to 93°]", "Nd": "6 S at 2.83 Å [NdS₆ octahedron, angles 86 to 92°]", "Ho": "6 S at 2.73 Å [HoS₆ octahedron]", "S1": "3 Li (2 at 2.67 and 1 at 2.82 Å), 1 Ho at 2.73 Å and 2 Nd at 2.83 Å", "S2": "3 Li (1 at 2.72, 1 at 2.75 and 1 at 2.94 Å), 1 Ho at 2.73 Å and 2 Nd at 2.83 Å"}, "shortest_distances_of_other_pairs_Å": {"Li–Li": 3.75, "Li–Ho": 3.8, "Li–Nd": 3.87, "Nd–Nd": 3.99}, "lowest_mixture_of_other_formulas": [{"formula": "LiNdS2", "space_group": "Pnma", "share_of_atoms": 0.667, "formation_energy_eV_per_atom": -2.069, "structure_is_from": "our own calculations"}, {"formula": "LiHoS2", "space_group": "R-3m", "share_of_atoms": 0.333, "formation_energy_eV_per_atom": -2.132, "structure_is_from": "the Materials Project"}], "energy_above_that_mixture_meV_per_atom": 22}, "structure": {"cell": {"a": 6.927, "b": 12.033, "c": 6.608, "beta": 110.08}, "sites": [["Li", "2a", 0, 0, 0], ["Li", "4g", 0, 0.3442, 0], ["Nd", "4h", 0, 0.1675, 0.5], ["Ho", "2d", 0, 0.5, 0.5], ["S", "4i", 0.2593, 0, 0.7518], ["S", "8j", 0.2443, 0.339, 0.7535]], "relaxed_in": "r²SCAN", "before_relaxation": {"source": "a calculated one from the Alexandria database", "space_group": "C2/m", "cell": {"a": 6.938, "b": 12.042, "c": 6.612, "beta": 110.21}, "sites": [["Li", "2a", 0, 0, 0], ["Li", "4g", 0, 0.3422, 0], ["Nd", "4h", 0, 0.1674, 0.5], ["Ho", "2d", 0, 0.5, 0.5], ["S", "4i", 0.2595, 0, 0.7527], ["S", "8j", 0.2454, 0.3386, 0.7544]]}}, "notes_on_the_results": {"notes": ["Through its 6 S, each Li shares edges with 6 Li, 4 Nd and 2 Ho, and corners with 4 Nd and 2 Ho. Through its 6 S, Nd shares edges with 6 Li, 3 Nd and 3 Ho, and corners with 6 Li. Through its 6 S, Ho shares edges with 6 Li and 6 Nd, and corners with 6 Li.", "No moments survive from a start with parallel spins.", "The band gap is indirect, from Γ to the zone-boundary point k = (0, 1, 0). The least direct gap lies at the zone-boundary point k = (0.5, 0.5, −0.5). Here k is in the reciprocal axes of the conventional cell."]}, "run_times": {"relaxation_and_ground_state": ["The learned potential PET-OMat, first guess at the structure, which DFT may not use (12 atoms): 9 s on 4 vCPUs (AMD EPYC).", "Our DFT code, r²SCAN single point, 2 runs (12 atoms): 17 s (135 k-points) and 22 s (36 k-points, spin-polarised) on 4 vCPUs (Intel Xeon).", "Our DFT code, r²SCAN relaxation (12 atoms, 36 k-points, 6 steps): 12 s on 4 vCPUs (Intel Xeon).", "Our DFT code, r²SCAN single point with band energies (12 atoms, 36 k-points, bands at 98 k-points): 13 s on 16 vCPUs (Intel Xeon).", "Our DFT code, r²SCAN single point with band energies, 2 runs (12 atoms, 36 k-points): 16 s (bands at 17 k-points) and 19 s (bands at 47 k-points) on 4 vCPUs (Intel Xeon).", "Together these used 9.8 vCPU-minutes."]}}